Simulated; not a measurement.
{"series": "Ions by the loss of OH2 from MH(OH2), in the gas", "what_changes": "the central atom, M", "about": "These values are gathered from the members' own records, and the series may have further members that aren't given here. A pair of members is compared in the methods that have both. The methods disagree on it if two put it in opposite orders, each by more than any stated margin, and it's otherwise too close to tell if one is within that margin. Signs are counted likewise. A percentage is null where the mean size is within the margin. Agreement between methods doesn't show that they're right.", "quantities": [{"quantity": "the threshold at 0 K of dissociative ionisation, in eV", "methods_and_checks": ["A threshold is the least energy that an electron has to bring for the parts at rest, with no barrier or resonance calculated, and a negative one means that the step gives out energy. Single points in PySCF, in a triple-zeta basis with diffuse functions (quadruple zeta for CCSD(T)), on ωB97X-D3(BJ) structures, with a shared spin–orbit shift and, unless the value is vertical, zero-point energy. A member may never have been made. Each ion has the lowest form that any start reached. Other isomers weren't searched for, and may lie lower. The check that follows covers only the members that are marked as within it. On 16 measured thresholds of dissociative ionisation (of halomethanes, three hydrides and three carbonyls), ωB97M-V is off by a mean of 0.25 eV (2.1%), which passes the limit of 3% that was set beforehand, as do its trends."], "members": [{"member": "e⁻ + BH(OH2) → BH⁺ + H2O + 2 e⁻", "note": "BH(OH2) keeps 1 imaginary mode, of up to 96i cm⁻¹, which pushing the atoms that way didn't remove.", "ωB97M-V": 10.08, "PBE0-D3(BJ)": 10.01, "r²SCAN-D4": 9.89, "B2GP-PLYP-D3(BJ)": 9.82, "CCSD(T)": 9.99}, {"member": "e⁻ + AlH(OH2) → AlH⁺ + H2O + 2 e⁻", "note": "AlH(OH2) keeps 1 imaginary mode, of up to 111i cm⁻¹, which pushing the atoms that way didn't remove.", "ωB97M-V": 8.56, "PBE0-D3(BJ)": 8.53, "r²SCAN-D4": 8.45, "B2GP-PLYP-D3(BJ)": 8.46, "CCSD(T)": 8.65}, {"member": "e⁻ + GaH(OH2) → GaH⁺ + H2O + 2 e⁻", "ωB97M-V": 8.71, "PBE0-D3(BJ)": 8.63, "r²SCAN-D4": 8.65, "B2GP-PLYP-D3(BJ)": 8.61, "CCSD(T)": 8.72}, {"member": "e⁻ + InH(OH2) → InH⁺ + H2O + 2 e⁻", "ωB97M-V": 8.29, "PBE0-D3(BJ)": 8.2, "r²SCAN-D4": 8.19, "B2GP-PLYP-D3(BJ)": 8.21, "CCSD(T)": 8.28}], "agreement": {"margin": 0.05, "all methods": {"on_each_member's_sign": {"agree": 4, "disagree": 0}, "on_each_pair's_order": {"agree": 6, "disagree": 0}}, "PBE0-D3(BJ) against ωB97M-V": {"on_each_member's_sign": {"agree": 4, "disagree": 0}, "on_each_pair's_order": {"agree": 6, "disagree": 0}, "mean_difference": -0.0675, "mean_absolute_difference_as_percent_of_the_mean_size": 0.8, "mean_absolute_difference_in_changes_between_members_as_percent_of_their_mean_size": 3.4}, "r²SCAN-D4 against ωB97M-V": {"on_each_member's_sign": {"agree": 4, "disagree": 0}, "on_each_pair's_order": {"agree": 6, "disagree": 0}, "mean_difference": -0.115, "mean_absolute_difference_as_percent_of_the_mean_size": 1.3, "mean_absolute_difference_in_changes_between_members_as_percent_of_their_mean_size": 7.2}, "B2GP-PLYP-D3(BJ) against ωB97M-V": {"on_each_member's_sign": {"agree": 4, "disagree": 0}, "on_each_pair's_order": {"agree": 6, "disagree": 0}, "mean_difference": -0.135, "mean_absolute_difference_as_percent_of_the_mean_size": 1.5, "mean_absolute_difference_in_changes_between_members_as_percent_of_their_mean_size": 9.8}, "CCSD(T) against ωB97M-V": {"on_each_member's_sign": {"agree": 4, "disagree": 0}, "on_each_pair's_order": {"agree": 6, "disagree": 0}, "mean_difference": 0.0, "mean_absolute_difference_as_percent_of_the_mean_size": 0.6, "mean_absolute_difference_in_changes_between_members_as_percent_of_their_mean_size": 10.1}}}, {"quantity": "the threshold at 0 K of dissociative attachment, with the electron on what remains, in eV", "methods_and_checks": ["A threshold is the least energy that an electron has to bring for the parts at rest, with no barrier or resonance calculated, and a negative one means that the step gives out energy. Single points in PySCF, in a triple-zeta basis with diffuse functions (quadruple zeta for CCSD(T)), on ωB97X-D3(BJ) structures, with a shared spin–orbit shift and, unless the value is vertical, zero-point energy. A member may never have been made. Each ion has the lowest form that any start reached. Other isomers weren't searched for, and may lie lower. Thresholds of attachment aren't checked against measurements."], "members": [{"member": "e⁻ + BH(OH2) → BH⁻ + H2O", "note": "BH(OH2) keeps 1 imaginary mode, of up to 96i cm⁻¹, which pushing the atoms that way didn't remove.", "ωB97M-V": 0.21, "PBE0-D3(BJ)": 0.09, "r²SCAN-D4": 0.01, "B2GP-PLYP-D3(BJ)": 0.16, "CCSD(T)": 0.11}, {"member": "e⁻ + AlH(OH2) → AlH⁻ + H2O", "note": "AlH(OH2) keeps 1 imaginary mode, of up to 111i cm⁻¹, which pushing the atoms that way didn't remove.", "ωB97M-V": 0.31, "PBE0-D3(BJ)": 0.08, "r²SCAN-D4": 0.01, "B2GP-PLYP-D3(BJ)": 0.23, "CCSD(T)": 0.16}, {"member": "e⁻ + GaH(OH2) → GaH⁻ + H2O", "ωB97M-V": 0.21, "PBE0-D3(BJ)": 0.07, "r²SCAN-D4": 0.0, "B2GP-PLYP-D3(BJ)": 0.19, "CCSD(T)": 0.11}, {"member": "e⁻ + InH(OH2) → InH⁻ + H2O", "ωB97M-V": 0.01, "PBE0-D3(BJ)": -0.1, "r²SCAN-D4": -0.15, "B2GP-PLYP-D3(BJ)": 0.02, "CCSD(T)": -0.05}], "agreement": {"margin": 0.05, "all methods": {"on_each_member's_sign": {"agree": 0, "disagree": 0, "too_close_to_tell": 4}, "on_each_pair's_order": {"agree": 3, "disagree": 0, "too_close_to_tell": 3}}, "PBE0-D3(BJ) against ωB97M-V": {"on_each_member's_sign": {"agree": 3, "disagree": 0, "too_close_to_tell": 1}, "on_each_pair's_order": {"agree": 3, "disagree": 0, "too_close_to_tell": 3}, "mean_difference": -0.15, "mean_absolute_difference_as_percent_of_the_mean_size": 81.1, "mean_absolute_difference_in_changes_between_members_as_percent_of_their_mean_size": 42.2}, "r²SCAN-D4 against ωB97M-V": {"on_each_member's_sign": {"agree": 0, "disagree": 0, "too_close_to_tell": 4}, "on_each_pair's_order": {"agree": 3, "disagree": 0, "too_close_to_tell": 3}, "mean_difference": -0.217, "mean_absolute_difference_as_percent_of_the_mean_size": 117.6, "mean_absolute_difference_in_changes_between_members_as_percent_of_their_mean_size": 47.8}, "B2GP-PLYP-D3(BJ) against ωB97M-V": {"on_each_member's_sign": {"agree": 3, "disagree": 0, "too_close_to_tell": 1}, "on_each_pair's_order": {"agree": 4, "disagree": 0, "too_close_to_tell": 2}, "mean_difference": -0.035, "mean_absolute_difference_as_percent_of_the_mean_size": 21.6, "mean_absolute_difference_in_changes_between_members_as_percent_of_their_mean_size": 33.3}, "CCSD(T) against ωB97M-V": {"on_each_member's_sign": {"agree": 3, "disagree": 0, "too_close_to_tell": 1}, "on_each_pair's_order": {"agree": 3, "disagree": 0, "too_close_to_tell": 3}, "mean_difference": -0.102, "mean_absolute_difference_as_percent_of_the_mean_size": 55.4, "mean_absolute_difference_in_changes_between_members_as_percent_of_their_mean_size": 30.0}}}]}